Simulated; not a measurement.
{"formula": "KYb(SO4)2", "space_group": "P-1", "property": "refractive index and optical absorption", "method": {"name": "r²SCAN by independent particles, moved to HSE06's gap, without excitons, local fields, phonons or spin–orbit coupling", "program": "dft", "known_error": "We have no test on compounds of ytterbium, and in our tests on 54 other crystals with direct gaps over 1.2 eV, it missed the refractive index measured below the gap by 3% on average."}, "notes": ["Spin–orbit coupling, which is left out, splits a partly filled f shell, and may change the gap and this spectrum markedly.", "The onsets share the error of HSE06's gap. We have no test on such magnets, and in our tests on 44 magnetic insulators of 3d metals HSE06 missed the measured gap by 0.7 eV on average.", "Coordinates of k are in the reciprocal axes of the conventional cell.", "The remaining notes are on the crystal's structure and ground state.", "r²SCAN binds trivalent Yb too weakly, by about 0.6 eV for each Yb atom beyond its usual error, and divalent YbCl₂ by 0.4, in our tests against measurement. It also puts Yb's filled 4f levels too high, which narrows the gap of a compound of divalent Yb or closes it.", "Beside the open 4f shell of trivalent Ce, Eu or Yb, the gap in r²SCAN usually opens at the 4f levels, and was 4 to 8 times too narrow in our tests on five oxides.", "r²SCAN can choose the wrong magnetic order, or give one to a crystal that really has none."], "caution": "Some of these results are doubtful; see the notes after them.", "structure": {"cell": {"a": 5.41, "b": 6.777, "c": 8.646, "alpha": 98.14, "beta": 93.23, "gamma": 89.09}, "sites": [["K", "2i", 0.2595, 0.3358, 0.2935], ["Yb", "2i", 0.2114, 0.1963, 0.7731], ["S", "2i", 0.2532, 0.8229, 0.4331], ["S", "2i", 0.2566, 0.7278, 0.9493], ["O", "2i", 0.039, 0.6852, 0.4266], ["O", "2i", 0.0792, 0.6883, 0.0647], ["O", "2i", 0.1744, 0.9673, 0.327], ["O", "2i", 0.1926, 0.9183, 0.894], ["O", "2i", 0.244, 0.5655, 0.8159], ["O", "2i", 0.312, 0.9187, 0.5936], ["O", "2i", 0.4735, 0.7068, 0.3762], ["O", "2i", 0.4892, 0.2625, 0.9773]], "relaxed_in": "r²SCAN", "starting_structure": "a guess, made by putting other elements into another crystal's structure, and relaxing or resizing it with learned potentials"}, "values": {"refractive_index_at_long_wavelengths": 1.61, "electronic_permittivity": 2.6, "refractive_index_at_589_nm": 1.63, "refractive_index_at_589_nm_by_polarisation": {"at 17° from b": 1.6, "at 38° from c": 1.63, "at 32° from a": 1.65}, "birefringence_at_long_wavelengths": 0.041, "birefringence_at_589_nm": 0.048, "abbe_number": 47, "onset_of_direct_absorption_at_1_per_μm_eV": 4.07, "onset_above_band_gap_eV": 0.03, "onset_of_direct_absorption_at_10_per_μm_eV": 4.29, "direct_absorption_at_589_nm_per_μm": 0, "efficiency_of_an_ideal_solar_cell_0.5_μm_thick_by_direct_absorption_percent": 0.0}, "ground_state": {"method": "r²SCAN", "program": "dft", "energy_above_hull_meV_per_atom": 0, "magnetic_order": "ferromagnetic", "kind_of_order_is_decided_in_this_method": false}, "notes_on_the_results": {"notes": ["The shift to HSE06's gap, of 3.38 eV, is probably set by d or f levels. It would then be false for the other transitions, and this spectrum far from the real one.", "Every transition is moved up by 3.38 eV, which makes the least direct gap 4.07 eV, as in HSE06. The band gap in HSE06 is 4.04 eV, and without phonons nothing is absorbed between the two.", "The transition across r²SCAN's least direct gap, at a point near k = (0.32, 0.05, 0.33), is forbidden or nearly so: its Kane energy 2|p|²/m is under 0.01 eV. No transition at that point up to 3.0 eV higher has a mean Kane energy of 1 eV.", "The polarisations' onsets lie close together: their spread, from where one reaches 1 per μm to where all do, is 0.04 eV.", "Up to 11 eV, the mean ε₂, smoothed by 0.1 eV, has a peak of 0.90 at 4.4 eV.", "The shift exceeds the gap that it corrects, so the strength of the absorption near the edge is uncertain. Where that absorption is strong, the index is uncertain too, even at long wavelengths. In a magnet one shift for all transitions is crude, and those within an ion's own shell, which colour many such crystals, are missing. r²SCAN misplaces the f levels of Yb, so the transitions from or to them are unreliable.", "The remaining notes are on the crystal's structure and ground state.", "The magnetic order is undecided, since the lowest states are too close to rank with confidence."]}, "run_times": {"this_property": ["HSE06 single point with band energies (24 atoms, 24 k-points, bands at 5 k-points, spin-polarised): 13 min on 16 vCPUs (Intel Xeon).", "r²SCAN single point with independent-particle optics (24 atoms, 144 k-points, 79 empty bands, k·p interpolation between the k-points, spin-polarised): 17 min on 32 vCPUs (Intel Xeon).", "r²SCAN single point with independent-particle optics (24 atoms, 144 k-points, 1 k-point for the optics, 41 empty bands, spin-polarised): 13 min on 16 vCPUs (Intel Xeon).", "Together these used 16 vCPU-hours."]}}